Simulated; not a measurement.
{"formula": "PbS", "space_group": "Fm-3m", "property": "an insulator's quasiparticle gap, as photoemission measures it", "method": {"name": "G₀W₀, starting from the crystal as relaxed in r²SCAN+rVV10", "program": "dft", "settings": {"start": "HSE06"}, "as_run": ["G₀W₀ from HSE06, by the DFT code, on the structure that r²SCAN+rVV10 relaxed in the DFT code, with the screening's full dependence on frequency and without spin–orbit coupling or phonons."], "by_quantity": ["band gap, least direct gap: G₀W₀ from HSE06"], "in_general": "One step of many-body perturbation theory corrects a starting functional's band edges for screened exchange and correlation. Excitons, phonons and spin–orbit coupling, which usually lower absorption edges, are left out. Started from r²SCAN it averaged 0.1 eV above 24 simple solids' measured gaps, and started from HSE06 0.3, scattering by 0.2. From r²SCAN, shallow filled d levels left gaps too narrow, by 1.4 eV in CuCl and 0.5 in ZnO, probably partly because our basis is incomplete. The DFT code calculates the quasiparticle levels. Our own scripts extrapolate them in plane waves and k-points, interpolate the corrections onto the crystal's denser bands, and for heavy atoms may estimate spin–orbit coupling from its effect in r²SCAN."}, "notes": ["G₀W₀ from HSE06, by the DFT code, on the structure that r²SCAN+rVV10 relaxed in the DFT code, with the screening's full dependence on frequency and without spin–orbit coupling or phonons."], "structure": {"cell": {"a": 5.941}, "sites": [["Pb", "4a", 0, 0, 0], ["S", "4b", 0.5, 0.5, 0.5]], "relaxed_in": "r²SCAN+rVV10", "starting_structure": "a measured one from the Crystallography Open Database"}, "values": {"band_gap_by_G₀W₀_from_HSE06_in_eV": 1.0, "least_direct_gap_by_G₀W₀_from_HSE06_in_eV": 1.0, "excess_of_the_least_direct_gap_over_the_band_gap_by_G₀W₀_from_HSE06_in_eV": 0}, "notes_on_the_results": {"notes": ["Band gap by G₀W₀: 1.00 eV, direct, at L.", "In HSE06, G₀W₀'s two edge states lie 0.82 eV apart. With bare exact exchange in place of HSE06's exchange and correlation they would lie 4.2 eV apart, so screening takes back 3.2 eV. The quasiparticles' weights Z are 0.77 at the top and 0.80 at the bottom.", "Convergence: 343 k-points, with the screening and the empty bands cut off at 100 eV, give an unconverged 0.78 eV. Extrapolating the mesh, from 128 and 343 points, changes that by +0.04 eV. Extrapolating the basis, by runs with harder PAW files and cutoffs of up to 600 eV on a coarser mesh, from r²SCAN, changes it by +0.19 eV. The numerical error is about ±0.14 eV, mostly from carrying the basis's effect from the coarser mesh to the edge states.", "Spin–orbit coupling narrows r²SCAN's gap by 0.50 eV."], "on_the_method": {"caveats": ["The numerical error is about ±0.14 eV, mostly from carrying the basis's effect from the coarser mesh to the edge states."], "uncertainty_of_the_calculation": {"band gap": "0.14 eV"}}}, "run_times": {"this_calculation": ["G₀W₀@HSE06 quasiparticle energies with their ground state, 2 runs (2 atoms, 129 bands, 100 eV screening cutoff): 34 s (128 k-points) and 1.8 min (7×7×7 k-mesh) on 4 vCPUs (Intel Xeon).", "G₀W₀@r²SCAN quasiparticle energies with their ground state, 4 runs (2 atoms, 2×2×2 k-mesh): from 2 s (129 bands, 100 eV screening cutoff) to 2.7 min (1,764 bands, 600 eV screening cutoff) on 4 vCPUs (Intel Xeon), summing to 4.1 min.", "r²SCAN+rVV10 single point with band energies (2 atoms, 432 k-points, bands at 26 k-points): 2 s on 4 vCPUs (Intel Xeon).", "r²SCAN single point, 2 runs (2 atoms): 1 s (9×9×9 k-mesh) and 2 s (6×6×6 k-mesh) on 4 vCPUs (Intel Xeon).", "r²SCAN single point with band energies, 3 runs (2 atoms): from 1 s (432 k-points, bands at 12 k-points) to 6 s (7×7×7 k-mesh, bands at 6 k-points) on 4 vCPUs (Intel Xeon), summing to 12 s.", "r²SCAN+SOC single point with band energies, 2 runs (2 atoms, 7×7×7 k-mesh): 4 s (bands at 6 k-points) and 17 s (with a search for the band edges over many further k-points) on 4 vCPUs (Intel Xeon).", "Together these used 28 vCPU-minutes."]}}